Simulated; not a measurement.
{"formula": "Tm3B5O12", "space_group": "Pmna", "property": "point defect", "of": {"defect": "Mg on Tm's site", "site": ["Tm", "8i", 0.1354, -0.0019, 0.3065]}, "method": {"name": "DD-RSH-CAM supercell at one k-point, with the atoms held where r²SCAN left them after a search in PBEsol, and corrected for its size", "program": "VASP 6.6.1, with our DFT code for the band gap and the permittivities, and pydefect 0.10.1 for the correction", "known_error": "Four deep acceptors' levels were 0.4 to 1.2 eV deeper than measured."}, "notes": ["This Mg has no valence electron left to give once the defect's charge is −1, so at +1 the further holes are on the host's atoms, some of which may have formed a new bond. Only the nearest neighbours are listed, so longer bonds may be left out.", "The remaining notes are on the crystal's structure and ground state.", "The measured crystal that matches it was made under high pressure, and may be only metastable at normal pressure.", "Tm is calculated as trivalent, with its 4f electrons held in the core, so their moment and levels are left out. Its PAW file is pslibrary's, regenerated with an added f projector that was set by agreement with VASP.", "The gap in r²SCAN is usually too narrow, but the 4f levels that are left out, above all Pr's and Tb's, can really lie inside a wide gap, and make the real one narrower still."], "caution": "Some of these results are doubtful; see the notes after them.", "structure": {"cell": {"a": 12.738, "b": 4.569, "c": 12.42}, "sites": [["Tm", "4e", 0.1323, 0, 0], ["Tm", "8i", 0.1354, -0.0019, 0.3065], ["B", "4f", 0.3384, 0.5, 0], ["B", "4h", 0, 0.4567, 0.6263], ["B", "4h", 0, 0.4626, 0.8506], ["B", "8i", 0.2019, 0.4678, 0.1509], ["O", "4g", 0.25, 0.3402, 0.25], ["O", "4h", 0, 0.2417, 0.9301], ["O", "4h", 0, 0.2399, 0.3602], ["O", "4h", 0, 0.3034, 0.7386], ["O", "8i", 0.095, 0.3392, 0.1452], ["O", "8i", 0.0959, 0.3346, 0.5743], ["O", "8i", 0.2042, 0.2212, 0.8483], ["O", "8i", 0.2332, 0.3085, 0.4356]], "relaxed_in": "r²SCAN", "starting_structure": "a measured one from the Crystallography Open Database"}, "values": {"host_band_gap_eV": 8.94, "stable_charges": [1, 0, -1], "further_charges_may_be_stable": true, "transition_levels": [{"charges": "+1/0", "above_valence_band_eV": 0.02, "below_conduction_band_eV": 8.93}, {"charges": "0/-1", "above_valence_band_eV": 2.13, "below_conduction_band_eV": 6.82}]}, "ground_state": {"method": "r²SCAN", "program": "our DFT code", "energy_above_hull_meV_per_atom": 5, "magnetic_order_without_4f_moments": "none"}, "notes_on_the_results": {"notes": ["Charges from +1 to −1 were calculated, in a supercell of 160 atoms whose images lie 9.1 Å apart. There, at one mean-value k-point, away from Γ, VASP relaxed eight defect structures with PBEsol, and then, with r²SCAN, the best at each charge that the defect held. A relaxation stops, often at its first step in the second functional, once it is predicted to gain under 4 meV more in the first or 8 meV in the second, and that gain is counted. One that runs out of steps may have up to 50 meV left. The size correction (after Kumagai and Oba) uses a static permittivity of 9.5 to 9.9 by axis. Of two sites it is on the one that is lowest at a charge of −1, by 0.79 eV in PBEsol. Its other charges were started only there, and on another site its levels may differ.", "VASP then ran DD-RSH-CAM on four of the defect's structures and on the perfect cell, with the atoms held. Those are the states that were stable in r²SCAN or might become so, and the hybrid hasn't tested any other charge. The valence-band top is the perfect cell's highest level, moved by r²SCAN's step from its k-point to the true top, and the gap of 8.9 eV is DD-RSH-CAM's by our DFT code. The 4f electrons of Tm are held in the core, so any band edge, level or trapping that they would bring is left out. DD-RSH-CAM's share of exact exchange falls from 100% at short range to 30% at long range, which is the inverse of the crystal's electronic permittivity, and is half way between at 0.3 Å.", "As the Fermi level rises through the gap, the defect's charge goes from +1 to 0, then −1. (+1/0) lies 0.02 eV above the valence-band top and 8.93 eV below the conduction-band bottom. (0/−1) lies 2.13 eV above the valence-band top and 6.82 eV below the conduction-band bottom.", "Counting from the valence-band top, the study from r²SCAN's energies, in HSE06's gap of 7.2 eV, has (0/−1) at 1.43 eV. That puts (0/−1) 5.74 eV below HSE06's conduction-band bottom. That study's energy at a charge of 0 isn't plain r²SCAN's, whose self-interaction tends to spread a carrier. The trapped hole's energy is taken from its orbital, as calculated in the same structure without that carrier.", "At a charge of −1, it has 7 O at 2.03 to 2.53 Å, where Tm had 8 O at 2.15 to 2.59 Å. At a charge of 0, with one unpaired electron and 80% of the atoms' spin on one O, it has 7 O at 2.03 to 2.63 Å, where Tm had 8 O at 2.15 to 2.59 Å. At a charge of +1, it has 7 O at 2.03 to 2.64 Å, where Tm had 8 O at 2.15 to 2.59 Å, and lies 0.3 Å off the site.", "At a charge of +1, DD-RSH-CAM leaves a force of 1.3 eV/Å, net of any in the perfect cell, on an atom, so that state might gain up to some tenths of an eV by relaxing. With self-interaction taken out, the study in r²SCAN traps a hole 1.43 eV from the valence-band top, at a charge of 0. Methods can differ by half an eV or more on such a carrier, even on one structure.", "No starting structure put a second hole into the first one's distortion, so a state with two may lie lower than any here, which would deepen its level or add one.", "The level (+1/0) lies so near the valence-band top that the charge +1 may not be stable. In the study in r²SCAN, the last hole at a charge of +1 is bound hardly more deeply, if at all, than one that traps itself in the perfect crystal, which gains 1.05 eV with its self-interaction avoided. So it may belong or pass to the host, and that charge may not be stable. In our tests on nine oxides of Zn, Cd or main-group metals, DD-RSH-CAM's gap was always wider than the measured one, by 0.7 eV on average. So this gap may be too wide, and levels may lie nearer one edge or both than is given."]}, "run_times": {"this_property": ["Our DFT code, r²SCAN DFPT permittivity and Born charges with their ground state (80 atoms, 12 k-points): 5.1 min on 16 vCPUs (AMD EPYC).", "Our DFT code, RPA@r²SCAN dielectric matrix at one q-point with its ground state (80 atoms, 2 k-points, 3,015 empty bands, 100 eV screening cutoff): 3.5 min on 16 vCPUs (AMD EPYC).", "Our DFT code, DD-RSH-CAM single point (80 atoms, 8 k-points): 2.6 min on 32 vCPUs (AMD EPYC).", "Our DFT code, DD-RSH-CAM's screened stand-in single point with band energies (80 atoms, 8 k-points, bands at 2 k-points): 3.6 min on 32 vCPUs (AMD EPYC).", "Our DFT code, r²SCAN single point (80 atoms, 12 k-points): 53 s on 16 vCPUs (Intel Xeon).", "Our DFT code, HSE06 single point with band energies (80 atoms, 8 k-points, bands at 2 k-points): 10 min on 32 vCPUs (Intel Xeon).", "Our DFT code, r²SCAN single point with band energies (80 atoms, 32 k-points, bands at 4 k-points): 40 s on 16 vCPUs (Intel Xeon).", "Our DFT code, r²SCAN DFPT Γ-point phonons, permittivity and Born charges with their ground state (80 atoms, 12 k-points): 76 min on 16 vCPUs (Intel Xeon).", "pydefect, finite-size charge corrections, 20 runs: 2 to 12 s each on 4 vCPUs, summing to 81 s.", "Its runs, timed or not, include those on the perfect crystal, and the semilocal search for the defect's structures."]}}